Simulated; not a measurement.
{"formula": "Pt3Sn4", "space_group": "R-3m", "property": "electron–phonon coupling and superconductivity", "method": {"name": "Harmonic phonons and their coupling to the electrons by linear response in PBEsol, with spin–orbit coupling, and then the isotropic Eliashberg equations, with an assumed μ* of 0.13, the conventional value (arXiv:cond-mat/9604124), which we take at the phonons' root mean square energy", "program": "dft", "known_error": "In our tests on 11 heavy superconductors it gave 0.4 to 3.4 times the measured transition temperatures, and typically 0.8 times."}, "notes": ["The mesh of phonons stands for a supercell 14 Å wide. The electrons' smearing of 0.4 eV, with which the phonons were calculated, can hide a weak charge-density wave. For the sums over the Fermi surface, the phonons and their coupling were interpolated onto a much denser mesh.", "Our own script gets the gap at 0 K, which is Δ and not 2Δ, from the isotropic transition by Mitrović's fit, the coherence length from that gap, and the penetration depth from λ and the plasma energy, as means over directions for a crystal without defects.", "It's in PBEsol since we don't run r²SCAN's linear response with spin–orbit coupling."], "caution": "Some of these results are doubtful; see the notes after them.", "values": {"electron_phonon_coupling_lambda": 0.47, "lambda_by_the_element_that_moves": {"Pt": 0.26, "Sn": 0.21}, "three_lowest_branches_share_of_lambda_percent": 43, "most_strongly_coupled_share_of_the_zone_that_gives_half_of_lambda_percent": 40, "superconducting_temperature_K": 0.42, "superconducting_temperature_at_other_mu_star_K": {"0.10": 0.78, "0.16": 0.2}, "superconducting_temperature_anisotropic_K": 0.51, "superconducting_temperature_by_mcmillans_formula_K": 0.5, "superconducting_temperature_by_allen_and_dynes_formula_K": 0.5, "superconducting_gap_meV": 0.064, "london_penetration_depth_nm": 42, "coherence_length_nm": 1900, "sommerfeld_coefficient_with_phonon_enhancement_mJ_per_K2_per_mol_of_formula_units": 8.4, "states_of_both_spins_at_fermi_level_per_eV_per_atom": 0.35, "plasma_energy_eV": 5.7, "root_mean_square_fermi_speed_1e6_m_per_s": 0.86, "coupling_weighted_logarithmic_mean_phonon_energy_meV": 8.2, "coupling_weighted_root_mean_square_phonon_energy_meV": 11, "lambda_times_mean_square_phonon_energy_meV2": 55, "phonon_energy_below_which_half_of_lambda_lies_meV": 7.5, "highest_phonon_energy_meV": 24}, "structure": {"cell": {"a": 4.296, "c": 27.932}, "sites": [["Pt", "3a", 0, 0, 0], ["Pt", "6c", 0, 0, 0.0985], ["Sn", "6c", 0, 0, 0.1999], ["Sn", "6c", 0, 0, 0.3799]], "relaxed_in": "r²SCAN", "starting_structure": "a calculated one from the Alexandria database"}, "ground_state": {"method": "r²SCAN", "program": "dft", "energy_above_hull_meV_per_atom": 14, "magnetic_order": "none"}, "notes_on_the_results": {"notes": ["The values aren't for the structure given, but for the one to which it relaxes again in PBEsol without spin–orbit coupling, where its volume is 1.2% smaller.", "The anisotropic transition temperature is from equations that let the gap vary over the Fermi surface, and follow the density of states away from the Fermi level. At a quarter of that temperature, the middle 90% of the states at the Fermi level have gaps of 0.055 to 0.101 meV, a spread of 63% of their mean. With a transition under 1 K, that spread is unsure, and isn't among the values.", "With an eighth of the points on the mesh for the Fermi surface, λ comes out within 1%, and the transition within 0.1 K. The full mesh's density of states is within 3% of the converged one. The phonons' own mesh wasn't refined. At q = (0, 0, 1.5) and q = (0.5, 0, 0.5) in the reciprocal axes of the cell that is given, where a distortion would double the primitive cell, the phonons are merely interpolated, so an instability there could be missed."]}, "run_times": {"this_property": ["PBEsol single point, 2 runs (7 atoms): 3 s (81 k-points) and 12 s (722 k-points) on 4 vCPUs (Intel Xeon).", "PBEsol relaxation (7 atoms, 338 k-points, 5 steps): 12 s on 4 vCPUs (Intel Xeon).", "PBEsol+SOC DFPT electron–phonon coupling with its ground state, Boltzmann resistivity and Eliashberg equations (7 atoms, 128 k-points, 16-point q-mesh, 3,456-point fine k- and q-mesh): 28 min on 60 vCPUs (Intel Xeon).", "Together these used 28 vCPU-hours."]}}